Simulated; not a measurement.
{"formula": "SrGaTeO5", "space_group": "C2/c", "property": "lattice thermal conductivity", "of": {"temperature_K": 300}, "method": {"name": "harmonic phonons by finite displacements in r²SCAN", "program": "Our DFT code for the forces and phonopy 4.13 for the interpolation, with our own scripts for the force constants and sums", "known_error": "In our tests of r²SCAN, 11 of 136 crystals with a measured structure had an imaginary mode, and in 7 crystals whose lowest mode was at 20i to 73i cm⁻¹, VASP's lay within 9 cm⁻¹ of it."}, "notes": ["The electrons are smeared by 0.15 eV, which weakens any anomaly that comes from the Fermi surface.", "In a metal an imaginary mode can depend on the functional: in our test on a compound without moments, one of about 70i cm⁻¹ in r²SCAN was a real 75 in PBEsol.", "The k-points can move a metal's low modes far: in our tests a denser mesh raised one by half in one metal, and made a large imaginary one real in another.", "Wavevectors q are in the reciprocal axes of the conventional cell. After ≡ comes the shortest equivalent one.", "The values leave out spin–orbit coupling."], "caution": "Some of these results are doubtful; see the notes after them.", "structure": {"cell": {"a": 6.968, "b": 9.372, "c": 7.594, "beta": 114.24}, "sites": [["Sr", "4e", 0, 0.3333, 0.25], ["Ga", "4e", 0, 0.6873, 0.25], ["Te", "4a", 0, 0, 0], ["O", "4e", 0, 0.0645, 0.25], ["O", "8f", 0.1003, 0.204, 0.6021], ["O", "8f", 0.1925, 0.4405, 0.9185]], "relaxed_in": "r²SCAN", "starting_structure": "a calculated one from the Alexandria database"}, "values": {"conductivity_W_per_m_K": null}, "ground_state": {"method": "r²SCAN", "program": "our DFT code", "energy_above_hull_meV_per_atom": 115, "magnetic_order": "none"}, "notes_on_the_results": {"notes": ["No conductivity was calculated, since the Boltzmann equation needs every phonon to be real.", "The imaginary modes weren't calculated again with more k-points, although too few can make one where the bands are steep.", "There are imaginary modes at 6 of the 6 wavevectors that were calculated. The lowest calculated mode is 621i cm⁻¹ at the zone-boundary point q = (1, 0, 0) ≡ (0, 1, 0). It has 100% of its kinetic energy on O. O moves furthest. So the crystal, as calculated, would distort at 0 K.", "The remaining notes are on the crystal's structure and ground state.", "By the formula's charges, its Te has a partly filled s shell, so in the real crystal those ions may split into two valences and open a gap. In our tests BaBiO₃, SrBiO₃ and BiO₂ were metals with one Bi site, but had gaps in lower forms with two."]}, "run_times": {"this_property": ["Our DFT code, r²SCAN single point, 122 runs: from 9 s (16 atoms, 192 k-points) to 1.7 min (32 atoms, 96 k-points) on 16 vCPUs, summing to 95 min.", "phonopy, phonon spectrum and thermal properties from given force constants (16 atoms): 2 s on 4 vCPUs (AMD EPYC).", "phonopy, phonon density of states from given force constants (16 atoms): 1 s on 4 vCPUs (AMD EPYC).", "Together these used 25 vCPU-hours."]}}